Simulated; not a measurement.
{"formula": "K2TlBiF6", "space_group": "R3", "property": "orbital make-up of the electronic states", "method": {"name": "r²SCAN, with Löwdin's projections of the states", "program": "our DFT code", "known_error": "In our tests on 61 crystals, our DFT code and VASP agreed within 0.05 eV on a centre and 1 point on a share nine times in ten, but another choice of orbitals often changes a share by 10 to 60% of itself, and typically moves a centre by 0.1 eV, or by 0.3 for an early metal's d and 0.7 for a metal's p."}, "notes": ["Our DFT code projects the states on free atoms' orbitals, made orthogonal by Löwdin's method, and our own script averages over energy, so counts and shares are approximate.", "A shell's centre is the mean energy of the middle 80% of its filled states, over all its element's atoms, and its marks are the means around their 10% and 90% points. Its count includes its share of the bonds, so a formally empty shell has one too.", "What a shell has below the lowest energy that is counted, as in the 2s bands of N, O and F, is left out, so its count can be short.", "Energies are from the valence-band top, and states are counted down to −12 eV, or −17 for K 3p, Tl 6s and Bi 6s. A shell may have gaps between its marks, so its centre is a mean and needn't be a level. Weight in a distant band can pull a mark far out, and the centre too.", "The shares of the highest filled and the lowest empty state are means over any states that are degenerate with them. Those within 0.3 eV can differ, since a flatter band nearby can outweigh that state.", "The rest of the states lies in shells that aren't named, such as most elements' outer s, or in no orbital, as between the atoms. Most metals' empty p shells aren't projected on, so their neighbours' counts and shares take in part of that weight.", "These states are calculated without spin–orbit coupling, which would split Bi 6p and Tl 6p.", "The remaining notes are on the crystal's structure and ground state.", "Without spin–orbit coupling, the gap in r²SCAN of a compound of Pb, Bi or Po can be far wider than the real one, as it is in PbTe and Bi₂Te₃.", "With spin–orbit coupling a gap in r²SCAN is usually too narrow, so it needn't be nearer the real one than the gap without."], "values": {"filled_shells": {"K 3p": {"electrons_per_atom": 6.0, "centre_eV": -11.36, "lower_mark_eV": -11.4, "upper_mark_eV": -11.3}, "Tl 6s": {"electrons_per_atom": 1.9, "centre_eV": -2.41, "lower_mark_eV": -4.8, "upper_mark_eV": -0.4}, "Tl 6p": {"electrons_per_atom": 0.4, "centre_eV": -3.04, "lower_mark_eV": -5.6, "upper_mark_eV": -1.3}, "Bi 6s": {"electrons_per_atom": 1.8, "centre_eV": -7.71, "lower_mark_eV": -9.4, "upper_mark_eV": -0.6}, "Bi 6p": {"electrons_per_atom": 1.0, "centre_eV": -4.13, "lower_mark_eV": -4.6, "upper_mark_eV": -2.6}, "F 2p": {"electrons_per_atom": 5.7, "centre_eV": -2.85, "lower_mark_eV": -4.3, "upper_mark_eV": -1.9}}, "shares_within_0.3_eV_of_the_valence_band_top_percent": {"F 2p": 56, "Tl 6s": 25, "Bi 6s": 13, "Bi 6p": 3, "Tl 6p": 2, "the rest": 1}, "shares_within_0.3_eV_of_the_conduction_band_bottom_percent": {"Tl 6p": 33, "Bi 6p": 32, "F 2p": 11, "Bi 6s": 1, "the rest": 23}, "shares_of_the_highest_filled_state_percent": {"F 2p": 54, "Tl 6s": 25, "Bi 6s": 14, "Bi 6p": 3, "Tl 6p": 2, "the rest": 1}, "shares_of_the_lowest_empty_state_percent": {"Tl 6p": 34, "Bi 6p": 29, "F 2p": 11, "the rest": 26}}, "structure": {"cell": {"a": 6.666, "c": 15.768}, "sites": [["K", "3a", 0, 0, 0], ["K", "3a", 0, 0, 0.4927], ["Tl", "3a", 0, 0, 0.2284], ["Bi", "3a", 0, 0, 0.7245], ["F", "9b", -0.0161, 0.3683, 0.4462], ["F", "9b", 0.0911, 0.6706, 0.2982]], "relaxed_in": "r²SCAN", "starting_structure": "a calculated one from the Alexandria database"}, "ground_state": {"method": "r²SCAN", "program": "our DFT code", "energy_above_hull_meV_per_atom": 40, "magnetic_order": "none"}, "notes_on_the_results": {"notes": ["The highest energy at which K 3p holds most of the states is −11.25 eV, and the next band begins 1.75 eV above that."]}, "run_times": {"this_property": ["Our DFT code, r²SCAN single point with density of states (10 atoms, 5×5×5 k-mesh, 10×10×10 k-mesh for the density of states): 45 s on 16 vCPUs (Intel Xeon)."]}}